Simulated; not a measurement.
{"formula": "MnPaNpO6", "space_group": "C2/c", "property": "refractive index and optical absorption", "method": {"name": "r²SCAN+U by independent particles, moved to HSE06's gap, without excitons, local fields, phonons or spin–orbit coupling", "program": "dft", "known_error": "We have no test on magnets, and in our tests on 54 other crystals with direct gaps over 1.2 eV, it missed the refractive index measured below the gap by 3% on average."}, "notes": ["Spin–orbit coupling, which is left out, splits a partly filled f shell, and may change the gap and this spectrum markedly.", "The onsets share the error of HSE06's gap. We have no test on such magnets, and in our tests on four magnetic dioxides of actinides HSE06 missed the measured gap by 0.3 eV on average.", "Coordinates of k are in the reciprocal axes of the conventional cell.", "The remaining notes are on the crystal's structure and ground state.", "Few compounds of Pa have been made, so a missing competing phase is likelier than usual.", "A partly filled 5f shell has several states in r²SCAN, and a calculation can end in one that is up to 0.1 eV per atom above the lowest, with another gap and another ranking of the magnetic orders. An order of the 5f electrons can distort a crystal far more here than it really does: in our tests it strained a cubic one by 3.5%.", "The ground state's moments on neptunium are the spins alone, without the orbital moments that spin–orbit coupling brings. The real moments on neptunium, and their order, may be quite different, or they may vanish.", "r²SCAN puts the filled 5f levels of neptunium too high and the empty ones too low, so the real gap may be much wider than r²SCAN's, as it was by 1.5 to 2 eV in our tests of three dioxides.", "r²SCAN+U can choose the wrong magnetic order, or give one to a crystal that really has none."], "values": {"refractive_index_at_long_wavelengths": 2.07, "electronic_permittivity": 4.3, "refractive_index_at_589_nm": 2.14, "refractive_index_at_589_nm_by_polarisation": {"at 17° from c": 1.95, "at 12° from a": 2.17, "along b": 2.27}, "birefringence_at_long_wavelengths": 0.296, "birefringence_at_589_nm": 0.323, "abbe_number": 22, "onset_of_direct_absorption_at_1_per_μm_eV": 3.04, "onset_above_band_gap_eV": 0.15, "onset_of_direct_absorption_at_10_per_μm_eV": 3.9, "direct_absorption_at_589_nm_per_μm": 0, "efficiency_of_an_ideal_solar_cell_0.5_μm_thick_by_direct_absorption_percent": 3.6}, "structure": {"cell": {"a": 6.168, "b": 9.655, "c": 8.864, "beta": 94.89}, "sites": [["Mn", "4a", 0, 0, 0], ["Pa", "4e", 0, 0.3225, 0.25], ["Np", "4e", 0, 0.6702, 0.25], ["O", "8f", 0.1242, 0.4964, 0.6376], ["O", "8f", 0.156, 0.1657, 0.1293], ["O", "8f", 0.159, 0.1732, 0.6351]], "relaxed_in": "r²SCAN+U (U = 1.7 eV on Mn)", "starting_structure": "a calculated one from the Alexandria database"}, "ground_state": {"method": "r²SCAN+U", "program": "dft", "energy_above_hull_meV_per_atom": 237, "magnetic_order": "ferromagnetic", "kind_of_order_is_decided_in_this_method": false}, "notes_on_the_results": {"notes": ["Every transition is moved up by 1.86 eV, which makes the least direct gap 2.90 eV, as in HSE06. That is also its band gap, to within 0.02 eV.", "The transition across r²SCAN+U's least direct gap, at a point near k = (0, 0.33, 0), is forbidden or nearly so: its Kane energy 2|p|²/m is under 0.01 eV. No transition at that point up to 3.0 eV higher has a mean Kane energy of 1 eV.", "Some polarisation reaches 1 per μm at 3.02 eV, and at 3.39 eV all of them do, a spread of 0.37 eV. The first polarisation lies along b and the last at 15° from c, 90° apart.", "Up to 10 eV, the mean ε₂, smoothed by 0.1 eV, has peaks of 1.5 at 4.0 eV and 4.5 at 8.4 eV.", "Sunlight (AM1.5G) offers 2.5 mA/cm² above the band gap of 2.88 eV, of which a film 500 nm thick on a mirror, with no reflection at its front, absorbs 1.5. With only the radiative loss of a perfect absorber with that gap, a film's efficiency would be 3.6%. That is as uncertain as the absorption near the edge.", "The shift exceeds the gap that it corrects, so the strength of the absorption near the edge is uncertain. Where that absorption is strong, the index is uncertain too, even at long wavelengths. In a magnet one shift for all transitions is crude, and those within an ion's own shell, which colour many such crystals, are missing. With Pa and Np, spin–orbit coupling could lower the edge by anything from almost nothing to about 1.2 eV, and no value from this spectrum is corrected for that. If p, d or f levels of Pa and Np form a band edge, spin–orbit coupling mixes them, which can brighten a weak or forbidden transition, though not one that parity forbids, and can shrink the spread between polarisations. r²SCAN+U misplaces the f levels of Pa and Np, so the transitions from or to them are unreliable.", "The remaining notes are on the crystal's structure and ground state.", "The crystal's relaxation began in space group P-31c with 18 atoms in the primitive cell, and didn't keep that symmetry."]}, "run_times": {"this_property": ["HSE06 single point with band energies, 2 runs (18 atoms, 30 k-points, bands at 7 k-points, spin-polarised): 5.7 to 7.3 min each on 16 vCPUs (Intel Xeon).", "PBEsol+U single point, 2 runs (18 atoms, 12 k-points, spin-polarised): 24 to 25 s each on 4 vCPUs (Intel Xeon).", "PBEsol+U search for the lowest filling of the orbitals (18 atoms, 12 k-points, spin-polarised, light settings): 2.2 min on 4 vCPUs (Intel Xeon).", "r²SCAN+U single point with independent-particle optics, 2 runs (18 atoms, 144 k-points, spin-polarised): 80 s (1 k-point for the optics, 82 empty bands) and 12 min (114 empty bands, k·p interpolation between the k-points) on 16 vCPUs (Intel Xeon).", "Together these used 7.2 vCPU-hours."]}}